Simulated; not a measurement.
{"formula": "Mg2Co2In", "space_group": "Immm", "property": "altermagnetism and spin splitting", "method": {"name": "r²SCAN", "program": "dft", "known_error": "Its classing of a given order agreed with a second analysis for all 137 antiferromagnets in our tests, so it is as sure as the calculated order and structure."}, "notes": ["The remaining notes are on the crystal's structure and ground state.", "r²SCAN puts the magnetic metals Cr, Fe and Co too low in energy beside many of their compounds, so one that has been made can seem unstable, most of all where that element is among its competing phases.", "r²SCAN can give a metal moments that are too large, or that the real one lacks, and can choose the wrong order."], "caution": "The crystal's structure or ground state is in some doubt; see the notes after the results.", "values": {"is_altermagnet": false, "largest_spin_moment_within_a_sphere_μB": 1.49}, "structure": {"cell": {"a": 4.325, "b": 5.115, "c": 7.644}, "sites": [["Mg", "4i", 0, 0, 0.3068], ["Co", "4g", 0, 0.2722, 0], ["In", "2b", 0, 0.5, 0.5]], "relaxed_in": "r²SCAN", "starting_structure": "a guess, made by putting other elements into a known structure and scaling its cell"}, "ground_state": {"method": "r²SCAN", "program": "dft", "energy_above_hull_meV_per_atom": 208, "magnetic_order": "antiferromagnetic"}, "notes_on_the_results": {"notes": ["In the calculated order, spins are parallel out to 4.33 Å, and opposed in all of the Co–Co pairs at 4.40 Å and in none at 4.91 Å. The real crystal's pattern can be another.", "It isn't an altermagnet, since a translation takes one spin's atoms to the other's, which makes the two spins' bands the same at every k-point. None of the orders that were searched is one.", "The remaining notes are on the crystal's structure and ground state.", "The crystal's relaxation moved far from the starting structure."]}}